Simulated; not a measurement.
{"formula": "CuO", "space_group": "P4_2/mmc", "property": "the optical frequencies, with the atoms that move in each", "method": {"name": "lattice dynamics at Γ, starting from the crystal as relaxed in revPBE+D3", "program": "our DFT code", "run_in": "revPBE+D3", "as_run": ["Our DFT code calculated the vibrations at Γ by perturbation theory in revPBE+D3, for the relaxed crystal."], "in_general": "The harmonic frequencies at the zone centre of the primitive cell are calculated in the ground state's own method and magnetic order, for a metal or an insulator. They leave out the longitudinal shift, anharmonicity and the rest of the zone, so they can't show that a crystal is stable. Against 15 or more crystals' measurements, r²SCAN's and HSE06's highest frequency was typically 2 or 3% off, more if soft. Our DFT code gives the force constants, or VASP the forces on displaced atoms, from which our own scripts take them. The scripts impose the crystal's symmetry and the acoustic sum rule, and find the modes."}, "notes": ["Our DFT code calculated the vibrations at Γ by perturbation theory in revPBE+D3, for the relaxed crystal."], "values": {"lowest_optical_vibration_at_Γ_in_cm⁻¹": 167, "highest_vibration_at_Γ_without_the_longitudinal_shift_in_cm⁻¹": 528}, "structure": {"cell": {"a": 2.9, "c": 5.169}, "sites": [["Cu", "2c", 0, 0.5, 0], ["O", "2e", 0, 0, 0.25]], "relaxed_in": "revPBE+D3", "starting_structure": "a measured one from the Crystallography Open Database"}, "notes_on_the_results": {"notes": ["Optical vibrations at Γ in cm⁻¹, each with the element that has the largest share of its kinetic energy: 167 (×2, 93% Cu), 296 (100% Cu), 306 (×2, 100% O), 470 (×2, 73% O), 511 (80% O), 528 (100% O).", "Each element's frequency in cm⁻¹, if one of its atoms moved in every primitive cell, all in step, with the other atoms held, as a root mean square over sites and directions: Cu 228 and O 409. That leaves out the forces between an atom and its own copies, the nearest 2.9 Å away, so an atom that moved alone could be far faster. The root mean square of all the frequencies at Γ, with the three acoustic ones as zero, is 331 cm⁻¹."]}, "run_times": {"this_calculation": ["Our DFT code, revPBE+D3 DFPT Γ-point phonons with their ground state (4 atoms, 4,608 k-points): 2.5 min on 16 vCPUs (AMD EPYC)."]}}